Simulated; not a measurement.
{"series": "Mo on In's site in In2O3, at each charge, as a scatterer of heat", "what_changes": "the charge", "about": "These values are gathered from the members' own records, and the series may have further members that aren't given here. A pair of members is compared in the methods that have both. The methods disagree on it if two put it in opposite orders, each by more than any stated margin, and it's otherwise too close to tell if one is within that margin. Signs are counted likewise. A percentage is null where the mean size is within the margin. Agreement between methods doesn't show that they're right.", "quantities": [{"quantity": "the thermal resistivity that 1e20 defects per cm³ add at 300 K, in m K/kW", "methods_and_checks": ["Each value is from VASP's force constants in that method, our T-matrix for one defect, and phono3py's Boltzmann equation, with our own sum over the three lowest branches. HSE06 and PBEsol take part of their force constants from r²SCAN, so the three aren't independent. Scattering by free carriers is left out, and for dopants that give them the measured added resistivity is typically four times r²SCAN's. For other impurities r²SCAN's is typically off by a factor of 1.6, either way. Both missed our pass mark of 1.5. Defects nearly always lower the conductivity, so the tally of signs says little here."], "members": [{"member": "a charge of +3", "note": "It's at 24d (0.2838, 0, 0.25).", "r²SCAN": 17.8, "HSE06": 20.6, "PBEsol": 20.2}, {"member": "a charge of +2", "note": "It's rough in PBEsol, for a reason that its own record gives. It's at 24d (0.2838, 0, 0.25).", "r²SCAN": 8.64, "HSE06": 9.95, "PBEsol": 11.3}], "agreement": {"all methods": {"on_each_member's_sign": {"agree": 2, "disagree": 0}, "on_each_pair's_order": {"agree": 1, "disagree": 0}}, "HSE06 against r²SCAN": {"on_each_member's_sign": {"agree": 2, "disagree": 0}, "on_each_pair's_order": {"agree": 1, "disagree": 0}, "mean_difference": 2.05, "mean_absolute_difference_as_percent_of_the_mean_size": 15.5, "mean_absolute_difference_in_changes_between_members_as_percent_of_their_mean_size": 16.3}, "PBEsol against r²SCAN": {"on_each_member's_sign": {"agree": 2, "disagree": 0}, "on_each_pair's_order": {"agree": 1, "disagree": 0}, "mean_difference": 2.53, "mean_absolute_difference_as_percent_of_the_mean_size": 19.1, "mean_absolute_difference_in_changes_between_members_as_percent_of_their_mean_size": 2.8}}}, {"quantity": "the fall in the conductivity, as a mean over directions, at 300 K with 1e20 defects per cm³, in per cent", "methods_and_checks": ["Each value is from VASP's force constants in that method, our T-matrix for one defect, and phono3py's Boltzmann equation, with our own sum over the three lowest branches. HSE06 and PBEsol take part of their force constants from r²SCAN, so the three aren't independent. Scattering by free carriers is left out, and for dopants that give them the measured added resistivity is typically four times r²SCAN's. For other impurities r²SCAN's is typically off by a factor of 1.6, either way. Both missed our pass mark of 1.5. Defects nearly always lower the conductivity, so the tally of signs says little here."], "members": [{"member": "a charge of +3", "note": "It's at 24d (0.2838, 0, 0.25).", "r²SCAN": 18.7, "HSE06": 20.2, "PBEsol": 19.8}, {"member": "a charge of +2", "note": "It's rough in PBEsol, for a reason that its own record gives. It's at 24d (0.2838, 0, 0.25).", "r²SCAN": 10.0, "HSE06": 10.9, "PBEsol": 12.1}], "agreement": {"margin": 1.0, "all methods": {"on_each_member's_sign": {"agree": 2, "disagree": 0}, "on_each_pair's_order": {"agree": 1, "disagree": 0}}, "HSE06 against r²SCAN": {"on_each_member's_sign": {"agree": 2, "disagree": 0}, "on_each_pair's_order": {"agree": 1, "disagree": 0}, "mean_difference": 1.2, "mean_absolute_difference_as_percent_of_the_mean_size": 8.4, "mean_absolute_difference_in_changes_between_members_as_percent_of_their_mean_size": 6.9}, "PBEsol against r²SCAN": {"on_each_member's_sign": {"agree": 2, "disagree": 0}, "on_each_pair's_order": {"agree": 1, "disagree": 0}, "mean_difference": 1.6, "mean_absolute_difference_as_percent_of_the_mean_size": 11.1, "mean_absolute_difference_in_changes_between_members_as_percent_of_their_mean_size": 11.5}}}, {"quantity": "the guest's mean stiffness against being moved alone, as a change in per cent from that of the atom that it replaces", "methods_and_checks": ["Each value is from VASP's force constants in that method, our T-matrix for one defect, and phono3py's Boltzmann equation, with our own sum over the three lowest branches. HSE06 and PBEsol take part of their force constants from r²SCAN, so the three aren't independent. Scattering by free carriers is left out, and for dopants that give them the measured added resistivity is typically four times r²SCAN's. For other impurities r²SCAN's is typically off by a factor of 1.6, either way. Both missed our pass mark of 1.5."], "members": [{"member": "a charge of +3", "note": "It's at 24d (0.2838, 0, 0.25).", "r²SCAN": 132.0, "HSE06": 150.0, "PBEsol": 137.0}, {"member": "a charge of +2", "note": "It's rough in PBEsol, for a reason that its own record gives. It's at 24d (0.2838, 0, 0.25).", "r²SCAN": 91.0, "HSE06": 98.0, "PBEsol": 96.0}], "agreement": {"margin": 2.0, "all methods": {"on_each_member's_sign": {"agree": 2, "disagree": 0}, "on_each_pair's_order": {"agree": 1, "disagree": 0}}, "HSE06 against r²SCAN": {"on_each_member's_sign": {"agree": 2, "disagree": 0}, "on_each_pair's_order": {"agree": 1, "disagree": 0}, "mean_difference": 12.5, "mean_absolute_difference_as_percent_of_the_mean_size": 11.2, "mean_absolute_difference_in_changes_between_members_as_percent_of_their_mean_size": 26.8}, "PBEsol against r²SCAN": {"on_each_member's_sign": {"agree": 2, "disagree": 0}, "on_each_pair's_order": {"agree": 1, "disagree": 0}, "mean_difference": 5.0, "mean_absolute_difference_as_percent_of_the_mean_size": 4.5, "mean_absolute_difference_in_changes_between_members_as_percent_of_their_mean_size": 0.0}}}]}